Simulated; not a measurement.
{"formula": "CePu2O4", "space_group": "Fd-3m", "property": "plasma frequency and Fermi velocity", "method": {"name": "r²SCAN+U (U = 1 eV on Ce and 1 eV on Pu)", "program": "The DFT code and BoltzTraP2 26.3.1", "known_error": "In our tests on 28 metals, its plasma frequencies missed the measured ones by 13% in the median and were mostly too high, most of all in the magnets Fe and FeSn, at 1.7 and 2.6 times the measured."}, "notes": ["BoltzTraP2 interpolated the bands from 226 irreducible k-points. The sums over the Fermi surface are at 300 K, without spin–orbit coupling, averaged over magnetic domains. The plasma frequency is Drude's, unscreened. All electrons are taken to have one mean free path λ, which isn't calculated. Correlations that make electrons heavier are left out.", "In reality an actinide's 5f bands are much changed by spin–orbit coupling and by correlation, which are left out, so these figures are only a rough guide wherever those bands reach the Fermi level.", "These figures depend on the U, and this method can leave a real Mott insulator metallic.", "These are the figures of the magnetic order that is given, and can change much with that order.", "Where Ce's 4f states lie at the Fermi level, their correlation can make the real velocity and plasma frequency far lower.", "The remaining notes are on the crystal's structure and ground state.", "r²SCAN+U can choose the wrong magnetic order, or give one to a crystal that really has none."], "caution": "The crystal's structure or ground state is in some doubt; see the notes after the results.", "values": {"plasma_frequency_eV": 1.26, "rms_fermi_velocity_1e5_m_per_s": 1.51, "resistivity_times_mean_free_path_1e-16_ohm_m2": 56.0, "spin_polarisation_of_current_percent": 44}, "structure": {"origin_choice": 2, "cell": {"a": 10.03}, "sites": [["Ce", "8a", 0.125, 0.125, 0.125], ["Pu", "16d", 0.5, 0.5, 0.5], ["O", "32e", 0.2609, 0.2609, 0.2609]], "relaxed_in": "r²SCAN+U (U = 1 eV on Ce and 1 eV on Pu)", "starting_structure": "a calculated one from the Open Quantum Materials Database"}, "ground_state": {"method": "r²SCAN+U", "program": "dft", "energy_above_hull_meV_per_atom": 145, "magnetic_order": "ferromagnetic"}, "notes_on_the_results": {"notes": ["The mean plasma frequency is 1.07 eV for the majority spin and 0.67 eV for the minority spin, which add in squares. In these sums the two spins have 0.46 and 0.02 states per eV and atom, with root-mean-square velocities of 1.31 and 4.06 × 10⁵ m/s. With one relaxation time, the current's spin polarisation is 44%, in favour of the majority spin.", "The remaining notes are on the crystal's structure and ground state.", "The lowest calculated mixture of competing phases rests on the fitted energy of Pu, with which that metal's compounds can be off by 1 eV for each of its atoms. Alloys and other metal-rich compounds of Pu are left out in r²SCAN+U, and one of them might lower the mixture.", "The ground state's moments on plutonium are the spins alone, without the orbital moments that spin–orbit coupling brings. The real moments on plutonium, and their order, may be quite different, or they may vanish.", "An order of the f orbitals strains the crystal by up to 0.3% and shifts atoms by up to 0.04 Å, which is averaged out in the structure that is given.", "The crystal comes out as a metal with its U, which suits insulators: a U favours moments, and an order of charges or orbitals that would open a gap can be missed."]}, "run_times": {"this_property": ["r²SCAN+U single point with band energies, 3 runs (14 atoms, 7×7×7 k-mesh, spin-polarised): from 4.8 min (bands at 88 k-points) to 8.2 min (bands at 320 k-points) on 16 vCPUs (Intel Xeon), summing to 18 min.", "BoltzTraP2, band interpolation and Boltzmann transport, 2 runs (14 atoms, 8 bands): 4 s (88 irreducible k-points) and 5 s (226 irreducible k-points) on 4 vCPUs (Intel Xeon).", "Together these used 4.9 vCPU-hours."]}}